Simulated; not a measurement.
{"formula": "MnPdAs6", "space_group": "C2/m", "property": "band gap", "method": {"name": "HSE06, without phonons or spin–orbit coupling", "program": "dft", "known_error": "In our tests HSE06 closed several narrow gaps, of up to 0.3 eV, and an optical one of 0.75 eV. A zero can also be false where the real crystal has a lower symmetry."}, "notes": ["The run keeps the crystal's symmetry, so it could miss a gap that needs orbitals or charges to order.", "The remaining notes are on the crystal's structure and ground state.", "r²SCAN can give a metal moments that are too large, or that the real one lacks, and can choose the wrong order."], "values": {"band_gap_eV": 0.0}, "structure": {"cell": {"a": 12.153, "b": 8.597, "c": 8.597, "beta": 134.93}, "sites": [["Mn", "4e", 0.25, 0.25, 0], ["Pd", "4f", 0.25, 0.25, 0.5], ["As", "4i", 0.1459, 0, 0.2888], ["As", "4i", 0.1522, 0, 0.0057], ["As", "8j", 0.0046, 0.3554, 0.8552], ["As", "8j", 0.1447, 0.149, 0.6494]], "relaxed_in": "r²SCAN", "starting_structure": "a guess, made by putting other elements into another crystal's structure, and relaxing or resizing it with learned potentials"}, "ground_state": {"method": "r²SCAN", "program": "dft", "energy_above_hull_meV_per_atom": 35, "band_gap_eV": 0.0, "magnetic_order": "antiferromagnetic"}, "run_times": {"this_property": ["HSE06 single point with band energies (16 atoms, 60 k-points, bands at 11 k-points, spin-polarised): 2.8 min on 16 vCPUs (AMD EPYC).", "HSE06 single point (16 atoms, 60 k-points, spin-polarised): 1.9 min on 16 vCPUs (AMD EPYC).", "Together these used 76 vCPU-minutes."]}}